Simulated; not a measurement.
{"formula": "BiNpCl6", "space_group": "R-3", "property": "band gap", "method": {"name": "HSE06, without phonons or spin–orbit coupling", "program": "dft", "known_error": "We have no test on such magnets, and in our tests on four magnetic dioxides of actinides HSE06 missed the measured gap by 0.3 eV on average."}, "notes": ["The least direct gap is taken within one spin.", "HSE06 with spin–orbit coupling isn't set up here for magnets.", "Spin–orbit coupling, which is left out, splits a partly filled f shell, and may change this gap markedly.", "Coordinates of k are in the reciprocal axes of the conventional cell.", "The remaining notes are on the crystal's structure and ground state.", "A partly filled 5f shell has several states in r²SCAN, and a calculation can end in one that is up to 0.1 eV per atom above the lowest, with another gap and another ranking of the magnetic orders.", "The ground state's moments on neptunium are the spins alone, without the orbital moments that spin–orbit coupling brings. The real moments on neptunium, and their order, may be quite different, or they may vanish.", "r²SCAN puts the filled 5f levels of neptunium too high and the empty ones too low, so the real gap may be much wider than r²SCAN's, as it was by 1.5 to 2 eV in our tests of three dioxides.", "r²SCAN+rVV10 can choose the wrong magnetic order, or give one to a crystal that really has none."], "caution": "The crystal's structure or ground state is in some doubt; see the notes after the results.", "values": {"band_gap_eV": 2.89, "gap_type": "indirect", "valence_top_at": "zone-boundary point k = (0, 0, 1.5)", "conduction_bottom_at": "zone-boundary point k = (0.5, 0, 0.5)", "least_direct_gap_eV": 3.01, "least_direct_gap_at": "zone-boundary point k = (0.5, 0, 0.5)", "band_gap_with_spin_orbit_eV": null}, "structure": {"cell": {"a": 6.54, "c": 19.001}, "sites": [["Bi", "3a", 0, 0, 0], ["Np", "3b", 0, 0, 0.5], ["Cl", "18f", 0.0005, 0.3206, 0.2513]], "relaxed_in": "r²SCAN+rVV10", "starting_structure": "a calculated one from the Alexandria database"}, "ground_state": {"method": "r²SCAN+rVV10", "program": "dft", "energy_above_hull_meV_per_atom": 76, "band_gap_eV": 1.77, "band_gap_with_spin_orbit_eV": 0.74, "magnetic_order": "ferromagnetic", "kind_of_order_is_decided_in_this_method": false}, "notes_on_the_results": {"notes": ["Both edges belong to the majority spin.", "The remaining notes are on the crystal's structure and ground state.", "The magnetic order is undecided, since the lowest states are too close to rank with confidence.", "The gap depends on the order: in r²SCAN+rVV10 and on the same k-points, another state, with opposed spins and no net moment, has a gap that is 0.10 eV wider."]}, "run_times": {"this_property": ["HSE06 single point with band energies, 2 runs (8 atoms, 50 k-points, bands at 3 k-points, spin-polarised): 1.8 to 3.5 min each on 16 vCPUs (Intel Xeon).", "PBEsol+U single point, 2 runs (8 atoms, 16 k-points, spin-polarised): 6 to 37 s each on 4 vCPUs (Intel Xeon).", "PBEsol+U search for the lowest filling of the orbitals (8 atoms, 16 k-points, spin-polarised, light settings): 79 s on 4 vCPUs (Intel Xeon).", "Together these used 93 vCPU-minutes."]}}